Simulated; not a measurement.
{"formula": "C21H15NS2", "space_group": "P-1", "property": "electric field gradients and quadrupole couplings", "method": {"name": "r²SCAN+rVV10", "program": "dft", "known_error": "In our tests on 74 crystals, 83 quadrupole couplings of various elements lay typically 10% from the measured ones, and within 25% four times in five, though small ones can be far off."}, "notes": ["The gradients are for atoms at rest. Vzz is the tensor's principal value of largest size. A coupling is the size of eQVzz/h, for the isotope's tabulated quadrupole moment Q (Stone, IAEA, INDC(NDS)-0833, 2021). A site's number counts its element's sites in the structure's order.", "Our tests had no ²H, and no ¹⁴N in a molecule. Where water or a CH₃, NH₃ or NH₄ group turns, a measured coupling is an average, and can be far smaller.", "The remaining notes are on the crystal's structure and ground state.", "In a crystal of molecules, the gap in r²SCAN+rVV10 was typically 35 to 45% narrower than by G₀W₀ in our tests."], "caution": "Some of these results are doubtful; see the notes after them.", "structure": {"cell": {"a": 8.818, "b": 10.293, "c": 10.775, "alpha": 118.72, "beta": 102.9, "gamma": 96.65}, "sites": [["C", "2i", -0.0028, 0.3681, 0.2175], ["C", "2i", 0.0161, 0.8114, 0.0799], ["C", "2i", 0.0314, 0.218, 0.5935], ["C", "2i", 0.0642, 0.3442, 0.003], ["C", "2i", 0.0839, 0.7871, 0.8666], ["C", "2i", 0.071, 0.4327, 0.1514], ["C", "2i", 0.0909, 0.8772, 0.0145], ["C", "2i", 0.093, 0.1775, 0.6932], ["C", "2i", 0.1317, 0.7869, 0.4722], ["C", "2i", 0.2672, 0.2147, 0.7664], ["C", "2i", 0.3188, 0.7269, 0.5957], ["C", "2i", 0.3326, 0.1301, 0.8246], ["C", "2i", 0.3726, 0.3385, 0.7817], ["C", "2i", 0.3554, 0.2648, 0.3462], ["C", "2i", 0.3876, 0.6713, 0.6847], ["C", "2i", 0.4167, 0.7889, 0.5394], ["C", "2i", 0.3997, 0.7118, 0.0936], ["C", "2i", 0.4205, 0.2069, 0.4326], ["C", "2i", 0.4503, 0.3239, 0.2871], ["C", "2i", 0.4632, 0.6262, 0.15], ["C", "2i", 0.4972, 0.166, 0.8932], ["H", "2i", 0.0036, 0.4369, 0.3335], ["H", "2i", 0.1153, 0.2691, 0.559], ["H", "2i", 0.1191, 0.3965, 0.9518], ["H", "2i", 0.14, 0.8373, 0.8144], ["H", "2i", 0.1342, 0.5535, 0.2148], ["H", "2i", 0.1546, 0.9978, 0.0794], ["H", "2i", 0.2526, 0.034, 0.8132], ["H", "2i", 0.2291, 0.2642, 0.3236], ["H", "2i", 0.2712, 0.6831, 0.0393], ["H", "2i", 0.3131, 0.6265, 0.7303], ["H", "2i", 0.3252, 0.41, 0.7433], ["H", "2i", 0.3471, 0.1595, 0.4767], ["H", "2i", 0.3845, 0.5287, 0.1374], ["H", "2i", 0.3946, 0.366, 0.2183], ["H", "2i", 0.4545, 0.9021, 0.064], ["N", "2i", 0.1602, 0.727, 0.5559], ["S", "2i", 0.0401, 0.932, 0.2712], ["S", "2i", 0.3027, 0.8528, 0.4381]], "relaxed_in": "r²SCAN+rVV10", "starting_structure": "a measured one from the Crystallography Open Database"}, "values": {"sites": {"C1": {"Vzz_1e21_V_per_m2": 2.99, "asymmetry": 0.01}, "C2": {"Vzz_1e21_V_per_m2": -2.72, "asymmetry": 0.16}, "C3": {"Vzz_1e21_V_per_m2": 2.28, "asymmetry": 0.57}, "C4": {"Vzz_1e21_V_per_m2": 2.39, "asymmetry": 0.25}, "C5": {"Vzz_1e21_V_per_m2": 3.14, "asymmetry": 0.07}, "C6": {"Vzz_1e21_V_per_m2": 3.09, "asymmetry": 0.12}, "C7": {"Vzz_1e21_V_per_m2": 2.48, "asymmetry": 0.25}, "C8": {"Vzz_1e21_V_per_m2": -2.36, "asymmetry": 0.17}, "C9": {"Vzz_1e21_V_per_m2": -2.31, "asymmetry": 0.18}, "C10": {"Vzz_1e21_V_per_m2": 2.34, "asymmetry": 0.66}, "C11": {"Vzz_1e21_V_per_m2": -2.14, "asymmetry": 0.7}, "C12": {"Vzz_1e21_V_per_m2": 2.93, "asymmetry": 0.18}, "C13": {"Vzz_1e21_V_per_m2": 2.68, "asymmetry": 0.24}, "C14": {"Vzz_1e21_V_per_m2": 2.88, "asymmetry": 0.03}, "C15": {"Vzz_1e21_V_per_m2": 2.58, "asymmetry": 0.29}, "C16": {"Vzz_1e21_V_per_m2": -2.43, "asymmetry": 0.23}, "C17": {"Vzz_1e21_V_per_m2": 3.18, "asymmetry": 0.08}, "C18": {"Vzz_1e21_V_per_m2": 2.57, "asymmetry": 0.28}, "C19": {"Vzz_1e21_V_per_m2": 2.86, "asymmetry": 0.08}, "C20": {"Vzz_1e21_V_per_m2": 2.99, "asymmetry": 0.15}, "C21": {"Vzz_1e21_V_per_m2": 3.04, "asymmetry": 0.13}, "H1": {"Vzz_1e21_V_per_m2": 2.82, "asymmetry": 0.04, "isotope": "2H", "quadrupole_coupling_size_MHz": 0.195, "highest_NQR_line_MHz": 0.148}, "H2": {"Vzz_1e21_V_per_m2": 2.81, "asymmetry": 0.07, "isotope": "2H", "quadrupole_coupling_size_MHz": 0.194, "highest_NQR_line_MHz": 0.149}, "H3": {"Vzz_1e21_V_per_m2": 2.87, "asymmetry": 0.08, "isotope": "2H", "quadrupole_coupling_size_MHz": 0.199, "highest_NQR_line_MHz": 0.153}, "H4": {"Vzz_1e21_V_per_m2": 2.89, "asymmetry": 0.05, "isotope": "2H", "quadrupole_coupling_size_MHz": 0.2, "highest_NQR_line_MHz": 0.152}, "H5": {"Vzz_1e21_V_per_m2": 2.85, "asymmetry": 0.06, "isotope": "2H", "quadrupole_coupling_size_MHz": 0.197, "highest_NQR_line_MHz": 0.151}, "H6": {"Vzz_1e21_V_per_m2": 2.84, "asymmetry": 0.08, "isotope": "2H", "quadrupole_coupling_size_MHz": 0.197, "highest_NQR_line_MHz": 0.151}, "H7": {"Vzz_1e21_V_per_m2": 2.89, "asymmetry": 0.06, "isotope": "2H", "quadrupole_coupling_size_MHz": 0.2, "highest_NQR_line_MHz": 0.153}, "H8": {"Vzz_1e21_V_per_m2": 2.85, "asymmetry": 0.06, "isotope": "2H", "quadrupole_coupling_size_MHz": 0.197, "highest_NQR_line_MHz": 0.151}, "H9": {"Vzz_1e21_V_per_m2": 2.87, "asymmetry": 0.06, "isotope": "2H", "quadrupole_coupling_size_MHz": 0.198, "highest_NQR_line_MHz": 0.151}, "H10": {"Vzz_1e21_V_per_m2": 2.9, "asymmetry": 0.06, "isotope": "2H", "quadrupole_coupling_size_MHz": 0.2, "highest_NQR_line_MHz": 0.153}, "H11": {"Vzz_1e21_V_per_m2": 2.91, "asymmetry": 0.07, "isotope": "2H", "quadrupole_coupling_size_MHz": 0.201, "highest_NQR_line_MHz": 0.154}, "H12": {"Vzz_1e21_V_per_m2": 2.89, "asymmetry": 0.07, "isotope": "2H", "quadrupole_coupling_size_MHz": 0.2, "highest_NQR_line_MHz": 0.153}, "H13": {"Vzz_1e21_V_per_m2": 2.9, "asymmetry": 0.07, "isotope": "2H", "quadrupole_coupling_size_MHz": 0.201, "highest_NQR_line_MHz": 0.154}, "H14": {"Vzz_1e21_V_per_m2": 2.92, "asymmetry": 0.06, "isotope": "2H", "quadrupole_coupling_size_MHz": 0.202, "highest_NQR_line_MHz": 0.155}, "H15": {"Vzz_1e21_V_per_m2": 2.89, "asymmetry": 0.06, "isotope": "2H", "quadrupole_coupling_size_MHz": 0.2, "highest_NQR_line_MHz": 0.153}, "N": {"Vzz_1e21_V_per_m2": -7.9, "asymmetry": 0.05, "Vzz_axis": "at 57° to its shortest bond (to C)", "isotope": "14N", "quadrupole_coupling_size_MHz": 3.91, "highest_NQR_line_MHz": 2.97}, "S1": {"Vzz_1e21_V_per_m2": -22.6, "asymmetry": 0.81, "isotope": "33S", "quadrupole_coupling_size_MHz": 37.8, "highest_NQR_line_MHz": 20.9}, "S2": {"Vzz_1e21_V_per_m2": 16.7, "asymmetry": 0.74, "isotope": "33S", "quadrupole_coupling_size_MHz": 28.0, "highest_NQR_line_MHz": 15.2}}}, "ground_state": {"method": "r²SCAN+rVV10", "program": "dft", "energy_above_hull_meV_per_atom": 193, "magnetic_order": "none"}, "notes_on_the_results": {"notes": ["By Löwdin's projections, N's p orbital along the axis of Vzz holds 1.57 electrons, and the two across it 1.16 each on average. These counts move charge from anions to cations, so they compare only between sites with like neighbours, and to about 0.03 electron. In our tests such counts followed large changes of a gradient, but not always those of about 10%.", "Where the asymmetry is near 1, Vzz's sign and axis say little.", "The remaining notes are on the crystal's structure and ground state.", "Its volume ends 7% smaller than in the measured structure from which it began. The calculation leaves out thermal and zero-point expansion."]}, "run_times": {"this_property": ["r²SCAN+rVV10 single point with electric field gradients (78 atoms, 60 k-points): 39 s on 16 vCPUs (Intel Xeon).", "r²SCAN+rVV10 single point (78 atoms, 60 k-points): 85 s on 16 vCPUs (Intel Xeon).", "Together these used 33 vCPU-minutes."]}}